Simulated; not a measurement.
{"material": "amorphous Si₃₀Ge₂₉Se₂₂S₁₉", "family": "selector and phase-change alloys", "design": {"base": "Si", "second": "S", "second_percent": 19, "third": "Se", "third_percent": 22, "fourth": "Ge", "fourth_percent": 29}, "nominal_atomic_percent": {"Ge": 29.0, "S": 19.0, "Se": 22.0, "Si": 30.0}, "method": "One cell of this glass, which learned potentials quenched from the melt and DFT then relaxed. One cell's values scatter about the glass's. The melts were cooled under a load, which was chosen to bring six trial glasses near their measured densities. So fast a quench leaves more disorder than a real glass has, and the composition may really crystallise or unmix. VASP then calculated the cells in r²SCAN+rVV10 at one k-point, without spin. A cell counts as relaxed if no force is over 0.15 eV/Å. A learned potential proposes how the ions follow a strain or a field, and directions in which it slides are pinned. That can leave one cell's modulus a fifth too high. The moduli are Voigt's averages, an upper bound. Neighbours are counted within 0.4 Å of the sum of their covalent radii but not across four-membered rings, and their means are over the atoms. The mean bond length averages each kind of bond's median. The formation energy is from the elements' crystals and molecules, whose runs had their own cutoff and k-meshes, with no correction. The electrons' responses are plain r²SCAN's. The spectrum is of independent electrons on a finer mesh, with the empty bands raised by HSE06's shift. Tauc's line is fitted where α is 100,000 to 400,000 per cm. The index is at 1550 nm, from that spectrum alone. The index leaves out the defects' absorption, below the Tauc gap or under 0.25 eV in r²SCAN. A nearly gapless cell's index can be a fifth from the others'.", "check_against_measurements": {"summary": "Against measurements on chalcogenide films and glasses, this method's mean error, and its root-mean-square error in a change, were: density 3% low and 4% (32 cases, and 1 with no value); Young's modulus 14% low and 20% (32 cases); index 7% high and 11% (18 cases); dielectric constant κ 4% high and 24% (8 cases, and 2 with no value); Tauc gap 22% low and 29% (27 cases). Over amorphous materials of all sorts, they were 1% high and 2% for 50 bond lengths, and 1% high and 13% for 53 coordination numbers. Between like materials the Tauc gap did no better than predicting no change. There were too few cases to judge dielectric constant κ. No formation energy or thermal conductivity was compared.", "properties": {"density": {"bar": "met", "least_change_taken_as_resolved": "10%"}, "Young's modulus": {"bar": "missed, with an error in a change of 20%, against a bar of 13% and 44% for predicting no change", "least_change_taken_as_resolved": "22%"}, "refractive index": {"bar": "missed, with an error in a change of 11%, against a bar of 3.5% and 22% for predicting no change", "least_change_taken_as_resolved": "13%"}, "mean bond length": {"bar": "missed, with an error in a change of 2.7% among films, against a bar of 2% and 22% for predicting no change", "least_change_taken_as_resolved": "4%"}, "mean coordination number": {"bar": "missed, with an error in a change of 13% (15% among films), against a bar of 10% and 69% for predicting no change", "least_change_taken_as_resolved": "17%"}}, "failed": {"Tauc gap, between like materials": "an error in a change of 29%, against a bar of 9% and 24% for predicting no change"}}, "atoms_in_the_cell": {"Ge": 29, "S": 19, "Se": 22, "Si": 30}, "density_g_per_cm3": 3.506, "youngs_modulus_gpa": 36.813, "mean_coordination": 3.14, "mean_bond_length_angstrom": 2.357, "formation_energy_ev_per_atom": -0.179, "bulk_modulus_gpa": 25.423, "shear_modulus_gpa": 14.624, "failures": [], "structure_from_the_learned_potential": {"cubic_cell_side_angstrom": 13.56, "positions_angstrom": {"Ge": [[12.241, 6.941, 12.242], [8.4, 10.264, 3.806], [8.015, 2.822, 12.031], [11.205, 0.12, 9.199], [2.552, 7.331, 11.715], [11.251, 0.211, 1.447], [11.377, 3.447, 4.275], [1.017, 3.836, 7.036], [7.968, 9.346, 6.793], [2.09, 13.19, 1.101], [6.971, 11.625, 7.448], [10.471, 4.423, 1.947], [1.911, 0.002, 10.427], [8.262, 5.654, 2.262], [13.463, 3.066, 9.134], [0.591, 6.03, 11.018], [11.59, 2.161, 12.213], [5.935, 3.64, 12.934], [0.472, 2.447, 13.133], [8.051, 0.439, 11.214], [3.361, 12.708, 5.589], [11.669, 13.241, 5.169], [3.93, 1.514, 10.503], [3.376, 1.485, 4.728], [5.285, 0.88, 8.539], [0.021, 0.649, 8.935], [11.927, 6.153, 0.919], [4.944, 7.205, 11.132], [9.786, 2.881, 0.161]], "S": [[6.296, 4.464, 9.243], [12.401, 10.689, 0.001], [4.997, 4.009, 3.011], [5.809, 0.275, 2.391], [2.315, 11.331, 10.397], [0.274, 6.994, 5.668], [8.742, 6.149, 11.071], [6.534, 3.118, 5.966], [6.686, 10.413, 2.238], [5.68, 8.18, 13.015], [3.605, 8.931, 8.288], [7.034, 7.776, 8.141], [5.818, 10.519, 10.155], [3.977, 11.166, 4.06], [3.032, 5.829, 13.535], [3.829, 7.815, 2.474], [13.387, 9.785, 3.253], [1.261, 1.827, 5.827], [12.944, 9.958, 10.304]], "Se": [[1.286, 4.522, 3.192], [10.5, 13.512, 11.51], [2.967, 1.996, 0.822], [7.448, 6.298, 4.487], [10.501, 5.049, 7.063], [7.325, 12.34, 12.786], [12.495, 1.301, 3.394], [7.471, 12.394, 5.006], [9.896, 1.371, 5.777], [8.553, 7.801, 1.159], [10.77, 7.421, 4.144], [10.229, 11.608, 2.487], [1.245, 11.77, 6.207], [10.818, 8.48, 7.646], [0.242, 6.597, 8.701], [9.045, 1.2, 1.658], [1.794, 9.054, 13.197], [0.685, 0.021, 12.507], [3.876, 11.804, 0.095], [4.18, 5.857, 6.214], [10.617, 11.678, 8.018], [9.7, 9.651, 11.203]], "Si": [[0.332, 6.368, 2.23], [10.839, 5.857, 10.727], [6.109, 4.933, 1.425], [9.477, 1.356, 7.999], [4.631, 1.669, 12.876], [5.53, 13.302, 0.291], [13.016, 7.749, 3.878], [7.581, 0.145, 8.778], [3.279, 3.801, 10.007], [5.777, 4.796, 4.888], [0.113, 0.144, 6.616], [3.383, 4.104, 7.562], [5.821, 11.934, 3.384], [10.673, 7.898, 1.911], [9.752, 3.554, 8.668], [5.111, 4.835, 11.004], [1.193, 3.705, 11.03], [2.122, 7.461, 1.226], [5.476, 8.6, 9.286], [11.488, 6.484, 8.585], [11.68, 9.989, 1.903], [4.681, 12.37, 7.538], [3.922, 10.905, 9.106], [4.657, 2.316, 6.701], [11.407, 3.604, 10.265], [8.188, 4.29, 10.162], [4.853, 6.828, 0.868], [11.037, 9.944, 9.384], [11.839, 9.302, 12.034], [13.531, 4.87, 5.079]]}}, "structure_relaxed_by_dft": {"cubic_cell_side_angstrom": 13.587, "positions_angstrom": {"Ge": [[12.216, 6.989, 12.29], [8.451, 10.197, 3.772], [7.984, 2.786, 12.037], [11.237, 0.115, 9.188], [2.516, 7.345, 11.729], [11.254, 0.263, 1.452], [11.299, 3.546, 4.34], [1.03, 3.876, 7.034], [8.05, 9.344, 6.859], [2.101, 13.154, 1.162], [7.044, 11.663, 7.497], [10.509, 4.382, 1.918], [1.89, 0.046, 10.503], [8.298, 5.639, 2.224], [13.485, 3.117, 9.129], [0.55, 6.029, 11.082], [11.647, 2.173, 12.211], [5.909, 3.641, 12.98], [0.475, 2.506, 13.148], [8.041, 0.409, 11.251], [3.4, 12.758, 5.601], [11.704, 13.351, 5.169], [3.95, 1.509, 10.556], [3.446, 1.505, 4.68], [5.301, 0.874, 8.565], [0.042, 0.679, 8.947], [11.939, 6.165, 0.931], [4.915, 7.228, 11.155], [9.799, 2.908, 0.085]], "S": [[6.275, 4.505, 9.274], [12.35, 10.766, 13.529], [5.058, 3.979, 3.048], [5.87, 0.227, 2.427], [2.294, 11.39, 10.395], [0.343, 7.025, 5.653], [8.722, 6.107, 11.146], [6.59, 3.11, 6.035], [6.698, 10.376, 2.258], [5.683, 8.171, 13.059], [3.628, 8.973, 8.319], [7.072, 7.808, 8.225], [5.799, 10.542, 10.254], [4.03, 11.153, 4.123], [3.007, 5.835, 13.562], [3.812, 7.814, 2.475], [13.462, 9.746, 3.133], [1.307, 1.881, 5.763], [12.968, 9.95, 10.286]], "Se": [[1.304, 4.495, 3.179], [10.53, 13.548, 11.505], [2.988, 1.938, 0.938], [7.54, 6.246, 4.494], [10.451, 5.06, 7.1], [7.358, 12.343, 12.83], [12.495, 1.437, 3.381], [7.523, 12.373, 5.023], [9.862, 1.398, 5.783], [8.557, 7.823, 1.159], [10.8, 7.504, 4.15], [10.343, 11.674, 2.617], [1.201, 11.898, 6.055], [10.806, 8.486, 7.62], [0.198, 6.571, 8.739], [9.022, 1.22, 1.57], [1.735, 9.037, 13.248], [0.669, 0.029, 12.577], [3.901, 11.799, 0.107], [4.228, 5.835, 6.243], [10.753, 11.711, 7.919], [9.713, 9.671, 11.133]], "Si": [[0.324, 6.327, 2.253], [10.823, 5.877, 10.757], [6.112, 4.946, 1.45], [9.511, 1.355, 8.004], [4.614, 1.642, 12.962], [5.556, 13.299, 0.322], [13.055, 7.746, 3.871], [7.622, 0.163, 8.809], [3.283, 3.81, 10.03], [5.849, 4.771, 4.917], [0.122, 0.252, 6.594], [3.399, 4.089, 7.587], [5.865, 11.91, 3.415], [10.685, 7.936, 1.897], [9.744, 3.546, 8.709], [5.083, 4.848, 11.043], [1.206, 3.7, 11.042], [2.097, 7.437, 1.247], [5.493, 8.652, 9.328], [11.461, 6.5, 8.617], [11.698, 10.026, 1.856], [4.709, 12.372, 7.57], [3.933, 10.939, 9.163], [4.684, 2.301, 6.693], [11.42, 3.625, 10.28], [8.153, 4.267, 10.18], [4.836, 6.82, 0.873], [11.076, 9.98, 9.332], [11.841, 9.35, 12.017], [13.547, 4.886, 5.079]]}}, "run_times": ["melt and quench on a learned NEP in LAMMPS, and an anneal on PET-MAD-S 1.6, 6 runs (100 atoms): 1,184 to 1,233 s each on 4 vCPUs (AMD EPYC).", "r²SCAN+rVV10 relaxation in VASP, 6 runs (100 atoms): 420 to 1,287 s each on 16 vCPUs (AMD EPYC, Intel Xeon).", "r²SCAN response to a field in VASP, 3 runs (100 atoms): 1,448 to 2,739 s each on 16 vCPUs (AMD EPYC).", "r²SCAN+rVV10 force constants in VASP, 3 runs (100 atoms): 621 to 1,490 s each on 16 vCPUs (AMD EPYC).", "r²SCAN+rVV10 elastic constants in VASP, 6 runs (100 atoms): 705 to 1,485 s each on 16 vCPUs (AMD EPYC, Intel Xeon).", "HSE06 levels in VASP, 4 runs (100 atoms): 106 to 162 s each on 16 vCPUs (AMD EPYC).", "r²SCAN optical spectrum in VASP, 4 runs (100 atoms): 403 to 511 s each on 16 vCPUs (AMD EPYC, Intel Xeon).", "r²SCAN response to a field in VASP, with no result: 120 s on 16 vCPUs (AMD EPYC)."]}